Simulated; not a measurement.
{"material": "Fm-3m Pd(111) on I4/mcm TiSb₂(112)", "family": "joints between two conductors", "design": {"substrate": "TiSb2", "film": "Pd", "fit": 1}, "method": "One abrupt interface between two stoichiometric slabs in vacuum, at 0 K, with the film strained to the substrate. Indices are on the axes of each space group's standard setting. Each crystal was relaxed beforehand in r²SCAN+rVV10 in VASP. The learned potential PET-MAD ranked its faces and endings, and with D3 chose the arrangement, and but for magnetic metals and some other magnets set the film's thinning and inner displacements and each slab's far face, which DFT holds as they are. r²SCAN+rVV10 in our DFT code (PAW, 480 eV, dipole correction) relaxed up to 6 Å on each side of the interface, and the same atoms of each slab alone, for up to three pairs of endings. The values are those of the pair with the highest work of separation less the cost of its two cuts, which is the potential's less what the bare slabs gain in DFT.", "check_against_measurements": {"summary": "The works were compared with published values for 30 pairs. The 6 pairs of solid elements, whose values rest on estimated surface energies, were 0.27 J/m² off (root mean square), but the 24 of a metal on a carbide, nitride or boride, mostly measured as liquid drops and then raised by 28% (the median by which the solid metals' calculated surface energies exceed their liquids' measured surface tensions), were 1.3 J/m² too high on average, and their differences hardly beat predicting none (1.15 against 1.26 J/m²). The work functions of 41 faces, nearly all of elements, were 0.31 eV off, and 0.11 eV too low on average. Works between other compounds, and the distance, are unchecked. About a fifth of the library was added after this comparison: most of its magnets, ordered alloys and semimetals, every crystal of over 24 atoms, and those with Pr, Nd or a noble gas.", "properties": {"work of separation": {"bar": "missed, with an error in a change of 1.18 J/m², against a bar of 0.45 and 1.44 for predicting no change", "least_change_taken_as_resolved": "1.45 J/m²"}, "contact potential": {"bar": "missed, with an error in a change of 0.41 eV, against a bar of 0.30 and 0.82 for predicting no change", "least_change_taken_as_resolved": "0.45 eV"}}}, "warnings": ["Nothing tests how far the two crystals would react in time, or whether this interface could be grown. Other faces, endings or oxygen contents can give very different values."], "substrate": {"formula": "TiSb2", "space_group": "I4/mcm", "lattice_lengths_A": [6.677, 6.677, 5.785], "face": "(112)", "cells_in_the_ending": 1, "outer_planes_before_relaxing": "Sb, Ti₂Sb₂ at 0.7 Å, Sb at 1.5 Å, Sb at 2.5 Å", "on_the_relaxed_bare_face": "each element's outermost atom lies at a depth of 0.0 Å for Sb and 0.9 Å for Ti", "bare_work_function_eV": 4.52}, "film": {"formula": "Pd", "space_group": "Fm-3m", "lattice_lengths_A": [3.897, 3.897, 3.897], "face": "(111)", "cells_in_the_ending": 1, "outer_planes_before_relaxing": "Pd, Pd at 2.3 Å", "note": "The lattice lengths are the unstrained crystal's, and the bare levels the strained film's.", "bare_work_function_eV": 5.35}, "fit": "8 cells of Pd(111) on 1 of TiSb₂(112), with [10-1] along [11-1], in 52.3 Å² and 78 atoms; the film is strained by +0.5% and −1.1% in the plane and +0.5% along its normal", "values": {"work_of_separation_J_per_m2": 3.16, "shortest_distance_across_A": 2.53, "contact_potential_eV": 0.83}, "standard_errors": {}, "definitions": {"work_of_separation_J_per_m2": "The energy to part the interface into two relaxed slabs, with the film still strained.", "shortest_distance_across_A": "The shortest distance between an atom of the substrate and one of the film.", "contact_potential_eV": "The film's work function less the substrate's, on the bare faces that join."}, "search": ["the learned potential PET-MAD, with D3's dispersion, relaxed 32 placings of 3 pairs of endings, and has a work of separation of 3.43 J/m² for this one", "TiSb₂ ends, before relaxing and in one cell of its face, in Sb, Ti₂Sb₂ at 0.7 Å, Sb at 1.5 Å, Sb at 2.5 Å"], "other_endings": ["in the same DFT with TiSb₂ ending in TiSb, Sb at 0.7 Å, Sb at 1.7 Å, Ti₂Sb₂ at 2.5 Å (the cut goes through a plane of Ti₂Sb₂, and leaves it partly filled, with TiSb), which ranks 0.45 J/m² behind: contact potential +1.07 eV and work of separation 2.72 J/m², with a bare work function of 4.28 eV for TiSb₂ and Pd–Ti nearest across (its joined cell's furthest atom, of Pd, moved 0.61 Å)", "in the same DFT with TiSb₂ ending in Sb, Sb at 1.0 Å, Ti₂Sb₂ at 1.7 Å, Sb at 2.5 Å, which ranks 0.58 J/m² behind: contact potential +0.68 eV and work of separation 2.64 J/m², with a bare work function of 4.67 eV for TiSb₂ and Pd–Sb nearest across (its joined cell's furthest atom, of Sb, moved 0.88 Å)"], "bonding": "shortest distance across 2.53 Å (Pd–Sb, the film's atom first); contacts within 1.17 times their covalent radii and 0.7 Å of both atoms' shortest: Pd–Sb 19.1 per nm² at 2.53–3.21 Å, Pd–Ti 11.5 per nm² at 2.57–3.16 Å", "structure": {"cell_A": [[5.537, 0.0, 0.0], [0.0, 9.443, 0.0], [0.0, 0.0, 38.4]], "symbols": "Sb Ti Ti Sb Sb Sb Sb Ti Ti Sb Sb Sb Sb Ti Ti Sb Sb Sb Sb Ti Ti Sb Sb Sb Sb Ti Ti Sb Sb Sb Pd Pd Pd Pd Pd Pd Pd Pd Pd Pd Pd Pd Pd Pd Pd Pd Pd Pd Pd Pd Pd Pd Pd Pd Pd Pd Pd Pd Pd Pd Pd Pd Pd Pd Pd Pd Pd Pd Pd Pd Pd Pd Pd Pd Pd Pd Pd Pd", "substrate_atoms": 30, "positions_from_the_learned_potential_A": [[3.29, 2.36, 7.11], [4.29, 4.76, 8.02], [4.29, 9.41, 8.03], [1.45, 5.62, 7.75], [1.45, 8.54, 7.75], [0.39, 2.36, 8.47], [4.29, 7.08, 9.59], [0.26, 0.02, 10.36], [0.25, 4.7, 10.37], [3.01, 0.92, 10.36], [3.0, 3.8, 10.36], [1.8, 7.08, 11.07], [0.23, 2.36, 12.07], [1.76, 4.72, 12.82], [1.76, 0.0, 12.82], [4.53, 5.65, 12.82], [4.53, 8.52, 12.82], [3.3, 2.36, 13.58], [1.73, 7.08, 14.58], [3.27, 9.44, 15.27], [3.28, 4.73, 15.28], [0.46, 0.91, 15.21], [0.47, 3.82, 15.23], [4.8, 7.07, 16.14], [3.27, 2.37, 17.04], [4.78, 4.78, 17.83], [4.78, 9.35, 17.79], [2.0, 5.57, 17.88], [1.99, 8.68, 17.84], [0.64, 2.34, 18.08], [3.4, 6.43, 31.29], [2.02, 5.65, 29.03], [0.63, 4.87, 26.79], [3.4, 6.47, 24.54], [2.01, 5.71, 22.31], [2.01, 7.24, 19.99], [2.02, 4.07, 31.29], [0.63, 3.29, 29.03], [4.78, 2.51, 26.79], [2.01, 4.12, 24.58], [0.62, 3.35, 22.36], [0.6, 4.9, 20.04], [0.63, 6.43, 31.29], [4.78, 5.65, 29.03], [3.4, 4.87, 26.79], [0.62, 6.47, 24.54], [4.78, 5.72, 22.26], [4.78, 7.29, 19.73], [4.79, 4.07, 31.29], [3.4, 3.29, 29.03], [2.01, 2.51, 26.79], [4.78, 4.12, 24.58], [3.39, 3.37, 22.38], [3.41, 4.92, 20.02], [3.4, 1.71, 31.29], [2.02, 0.93, 29.03], [0.63, 0.15, 26.79], [3.4, 1.73, 24.57], [2.01, 0.95, 22.33], [2.06, 2.57, 20.18], [2.02, 8.79, 31.29], [0.63, 8.01, 29.03], [4.78, 7.23, 26.79], [2.01, 8.81, 24.53], [0.61, 8.04, 22.22], [0.62, 0.22, 19.99], [0.63, 1.71, 31.29], [4.78, 0.93, 29.03], [3.4, 0.15, 26.79], [0.63, 1.74, 24.57], [4.77, 0.95, 22.3], [4.71, 2.59, 20.14], [4.79, 8.79, 31.29], [3.4, 8.01, 29.03], [2.01, 7.23, 26.79], [4.78, 8.82, 24.53], [3.41, 8.04, 22.23], [3.41, 0.19, 19.96]], "relaxed_positions_A": [[3.29, 2.36, 7.11], [4.29, 4.76, 8.02], [4.29, 9.41, 8.03], [1.45, 5.62, 7.75], [1.45, 8.54, 7.75], [0.39, 2.36, 8.47], [4.29, 7.08, 9.59], [0.26, 0.02, 10.36], [0.25, 4.7, 10.37], [3.01, 0.92, 10.36], [3.0, 3.8, 10.36], [1.8, 7.08, 11.07], [0.23, 2.36, 12.07], [1.76, 4.72, 12.82], [1.76, 0.0, 12.82], [4.53, 5.65, 12.82], [4.53, 8.52, 12.82], [3.28, 2.36, 13.58], [1.7, 7.08, 14.55], [3.24, 9.44, 15.28], [3.24, 4.73, 15.3], [0.42, 0.9, 15.21], [0.43, 3.83, 15.23], [4.78, 7.07, 16.12], [3.25, 2.37, 17.07], [4.76, 4.78, 17.81], [4.74, 9.37, 17.76], [1.99, 5.62, 17.82], [1.97, 8.63, 17.81], [0.56, 2.34, 18.08], [3.4, 6.45, 31.29], [2.01, 5.66, 29.03], [0.63, 4.89, 26.8], [3.4, 6.46, 24.54], [2.02, 5.7, 22.31], [2.02, 7.24, 19.99], [2.01, 4.09, 31.29], [0.63, 3.3, 29.03], [4.78, 2.52, 26.8], [2.01, 4.11, 24.58], [0.65, 3.33, 22.37], [0.62, 4.9, 20.01], [0.63, 6.45, 31.29], [4.78, 5.66, 29.03], [3.4, 4.89, 26.8], [0.62, 6.46, 24.54], [4.79, 5.69, 22.25], [4.79, 7.29, 19.72], [4.78, 4.09, 31.29], [3.4, 3.3, 29.03], [2.01, 2.52, 26.8], [4.79, 4.11, 24.57], [3.4, 3.35, 22.38], [3.42, 4.93, 20.0], [3.4, 1.72, 31.29], [2.01, 0.94, 29.03], [0.63, 0.16, 26.8], [3.4, 1.73, 24.57], [2.02, 0.95, 22.32], [2.09, 2.57, 20.11], [2.01, 8.81, 31.29], [0.63, 8.02, 29.03], [4.78, 7.25, 26.8], [2.01, 8.8, 24.52], [0.62, 8.03, 22.23], [0.63, 0.2, 19.99], [0.63, 1.72, 31.29], [4.78, 0.94, 29.03], [3.4, 0.16, 26.8], [0.63, 1.73, 24.57], [4.78, 0.93, 22.31], [4.75, 2.59, 20.2], [4.78, 8.81, 31.29], [3.4, 8.02, 29.03], [2.01, 7.25, 26.8], [4.78, 8.81, 24.53], [3.42, 8.03, 22.24], [3.42, 0.19, 19.95]], "largest_force_eV_per_A": 0.058}, "run_times": ["structure search with the learned potential PET-MAD and D3 (78 atoms): 159 s on 16 vCPUs (AMD EPYC).", "r²SCAN+rVV10 relaxation of a slab in our DFT code, 7 runs (30 to 78 atoms): 37 to 412 s each on 16 vCPUs (AMD EPYC, Intel Xeon).", "r²SCAN+rVV10 single point of a slab in our DFT code, 7 runs (30 to 78 atoms): 23 to 435 s each on 16 vCPUs (AMD EPYC, Intel Xeon)."]}